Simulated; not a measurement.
{"series": "Capture at the levels of Fe_Ga–Ge_Ga in β-Ga₂O₃", "what_changes": "the charge", "about": "These values are gathered from the members' own records, and the series may have further members that aren't given here. A pair of members is compared in the methods that have both. The methods disagree on it if two put it in opposite orders, each by more than any stated margin, and it's otherwise too close to tell if one is within that margin. Signs are counted likewise. A percentage is null where the mean size is within the margin. Agreement between methods doesn't show that they're right.", "quantities": [{"quantity": "the level above the valence band, in eV", "methods_and_checks": ["DFT, in supercells of 120 to 224 sites, with the screened hybrid HSE06, r²SCAN with 1/ε∞ of exact exchange (DD-r²SCAN), the middle-range hybrid HISS and plain r²SCAN. Each has its own band edges and its own curves, along the line between the two charges' minima. A small v is a vacancy. HSE06's levels passed their lab check, missing 55 measured ones, mostly in Si, Ge and GaN, by 0.13 eV on average (10% of the gap), while HISS's and r²SCAN's failed it. HSE06's differences within a host missed by 0.14 eV, nearly their own mean size, its only three in oxides were about 0.4 eV too shallow, and no gate oxide or silicon nitride was checked."], "members": [{"member": "(+2/+1)", "note": "It lies on site 1 of Ga's 2 kinds (4 O at a mean 1.84 Å in the crystal) and site 2 of Ga's 2 kinds (6 O at a mean 2.00 Å in the crystal). Its own record has further notes.", "HSE06": 0.37, "HISS": 0.52, "r²SCAN": 0.22}, {"member": "(+1/0)", "note": "It lies on site 1 of Ga's 2 kinds (4 O at a mean 1.84 Å in the crystal) and site 2 of Ga's 2 kinds (6 O at a mean 2.00 Å in the crystal). Its own record has further notes.", "HSE06": 3.27, "DD-r²SCAN": 4.08, "HISS": 3.59, "r²SCAN": 2.7}]}, {"quantity": "the mean of the two charges' relaxation energies, in eV", "methods_and_checks": ["DFT, in supercells of 120 to 224 sites, with the screened hybrid HSE06, r²SCAN with 1/ε∞ of exact exchange (DD-r²SCAN), the middle-range hybrid HISS and plain r²SCAN. Each has its own band edges and its own curves, along the line between the two charges' minima. A small v is a vacancy. These missed their lab check: 20 in HSE06, mostly in GaN, were too large by 0.17 eV on average (53% of their mean), as an offset and not a factor, though changes within a host were good to 28%."], "members": [{"member": "(+2/+1)", "note": "It lies on site 1 of Ga's 2 kinds (4 O at a mean 1.84 Å in the crystal) and site 2 of Ga's 2 kinds (6 O at a mean 2.00 Å in the crystal). Its own record has further notes. r²SCAN's rests on an extended curve.", "HSE06": 1.06, "HISS": 1.17, "r²SCAN": 0.95}, {"member": "(+1/0)", "note": "It lies on site 1 of Ga's 2 kinds (4 O at a mean 1.84 Å in the crystal) and site 2 of Ga's 2 kinds (6 O at a mean 2.00 Å in the crystal). Its own record has further notes. r²SCAN's rests on an extended curve.", "HSE06": 0.93, "r²SCAN": 0.74}]}, {"quantity": "the classical barrier to capturing an electron, in eV, where the level is in the gap and the curves give one under 2.5", "methods_and_checks": ["DFT, in supercells of 120 to 224 sites, with the screened hybrid HSE06, r²SCAN with 1/ε∞ of exact exchange (DD-r²SCAN), the middle-range hybrid HISS and plain r²SCAN. Each has its own band edges and its own curves, along the line between the two charges' minima. A small v is a vacancy. These missed their lab check: half of 16 in HSE06 were 0.12 to 2.3 eV where the measured activation energy is under 0.09, so a high one doesn't show that the real capture is slow."], "members": [{"member": "(+2/+1)", "note": "It lies on site 1 of Ga's 2 kinds (4 O at a mean 1.84 Å in the crystal) and site 2 of Ga's 2 kinds (6 O at a mean 2.00 Å in the crystal). Its own record has further notes."}, {"member": "(+1/0)", "note": "It lies on site 1 of Ga's 2 kinds (4 O at a mean 1.84 Å in the crystal) and site 2 of Ga's 2 kinds (6 O at a mean 2.00 Å in the crystal). Its own record has further notes. r²SCAN's rests on an extended curve.", "HSE06": 0.0, "DD-r²SCAN": 0.06, "r²SCAN": 0.05}]}, {"quantity": "the classical barrier to capturing a hole, in eV, where the level is in the gap and the curves give one under 2.5", "methods_and_checks": ["DFT, in supercells of 120 to 224 sites, with the screened hybrid HSE06, r²SCAN with 1/ε∞ of exact exchange (DD-r²SCAN), the middle-range hybrid HISS and plain r²SCAN. Each has its own band edges and its own curves, along the line between the two charges' minima. A small v is a vacancy. These missed their lab check: half of 16 in HSE06 were 0.12 to 2.3 eV where the measured activation energy is under 0.09, so a high one doesn't show that the real capture is slow."], "members": [{"member": "(+2/+1)", "note": "It lies on site 1 of Ga's 2 kinds (4 O at a mean 1.84 Å in the crystal) and site 2 of Ga's 2 kinds (6 O at a mean 2.00 Å in the crystal). Its own record has further notes.", "DD-r²SCAN": 0.03, "HISS": 0.08}, {"member": "(+1/0)", "note": "It lies on site 1 of Ga's 2 kinds (4 O at a mean 1.84 Å in the crystal) and site 2 of Ga's 2 kinds (6 O at a mean 2.00 Å in the crystal). Its own record has further notes."}]}]}